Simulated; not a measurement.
{"material": "amorphous Si₅₇C₄₃ at 2.589 g/cm³", "family": "covalent amorphous films", "design": {"base": "Si", "second": "C", "second_percent": 43, "third": null, "third_percent": 0, "fourth": null, "fourth_percent": 0, "packing": 102}, "nominal_atomic_percent": {"C": 43.0, "Si": 57.0}, "method": "One cell of this glass, which learned potentials quenched from the melt and DFT then relaxed. One cell's values scatter about the glass's. Springs hindered gas molecules from forming while it was hot, and where there is Si they also hinder any O from bonding to C or H. The density is an input. So fast a quench leaves far more dangling bonds than a real film has, and the composition may really crystallise or unmix. VASP then calculated the cells in r²SCAN+rVV10 at one k-point, without spin. A cell counts as relaxed if no force is over 0.15 eV/Å. A learned potential proposes how the ions follow a strain or a field, and directions in which it slides are pinned. That can leave one cell's modulus a fifth too high. The moduli are Voigt's averages, an upper bound. Neighbours are counted within 0.4 Å of the sum of their covalent radii but not across four-membered rings, and their means are over the atoms other than hydrogen. The mean bond length averages each kind of bond's median, and leaves out bonds to hydrogen. The formation energy is from the elements' crystals and molecules, whose runs had their own cutoff and k-meshes, with no correction. The electrons' responses are plain r²SCAN's. The spectrum is of independent electrons on a finer mesh, with the empty bands raised by HSE06's shift. The index is at 633 nm, from ε∞ in a finite field, with that spectrum's dispersion. A defect's absorption can pull a cell's index below √ε∞.", "check_against_measurements": {"summary": "Against measurements on deposited films, at their measured densities, this method's mean error, and its root-mean-square error in a change, were: Young's modulus 15% high and 31% (9 cases, and 4 with no value); index 31% high and 76% (10 cases, and 7 with no value); dielectric constant κ 4% low and 23% (13 cases, and 1 with no value). Over amorphous materials of all sorts, they were 1% high and 2% for 50 bond lengths, and 1% high and 13% for 53 coordination numbers. The index did no better than predicting no change. No formation energy or thermal conductivity was compared.", "properties": {"Young's modulus": {"bar": "missed, with an error in a change of 31%, against a bar of 22% and 143% for predicting no change", "least_change_taken_as_resolved": "37%"}, "dielectric constant κ": {"bar": "missed, with an error in a change of 23%, against a bar of 15% and 40% for predicting no change", "least_change_taken_as_resolved": "27%"}, "mean bond length": {"bar": "missed, with an error in a change of 2.7% among films, against a bar of 2% and 22% for predicting no change", "least_change_taken_as_resolved": "4%"}, "mean coordination number": {"bar": "missed, with an error in a change of 13% (15% among films), against a bar of 10% and 69% for predicting no change", "least_change_taken_as_resolved": "17%"}}, "failed": {"refractive index": "an error in a change of 76%, against a bar of 3.5% and 18% for predicting no change"}}, "atoms_in_the_cell": {"C": 43, "Si": 57}, "density_g_per_cm3": 2.589, "youngs_modulus_gpa": 204.694, "mean_coordination": 3.9, "mean_bond_length_angstrom": 1.996, "formation_energy_ev_per_atom": 0.221, "pressure_gpa": -8.292, "static_dielectric_constant": 13.987, "refractive_index": 3.314, "bulk_modulus_gpa": 99.822, "shear_modulus_gpa": 88.365, "electronic_dielectric_constant": 9.44, "hse06_gap_between_levels_at_gamma_ev": 1.169, "failures": [], "structure_from_the_learned_potential": {"cubic_cell_side_angstrom": 11.074, "positions_angstrom": {"C": [[0.993, 1.312, 1.115], [2.673, 0.181, 3.699], [7.771, 10.389, 1.679], [4.953, 5.345, 9.784], [3.239, 5.444, 3.473], [10.458, 10.229, 10.586], [5.203, 8.229, 7.85], [7.807, 2.101, 8.674], [4.896, 8.367, 1.757], [7.057, 7.705, 3.168], [2.143, 9.196, 7.488], [0.958, 9.293, 4.65], [2.115, 0.734, 9.11], [10.308, 7.915, 6.561], [4.504, 5.541, 6.439], [8.493, 10.181, 4.674], [1.493, 3.535, 4.279], [1.66, 6.573, 6.128], [8.793, 4.674, 3.668], [10.421, 4.632, 6.282], [3.84, 11.06, 6.484], [2.02, 9.112, 2.057], [6.519, 0.867, 6.318], [9.276, 1.931, 5.953], [7.167, 3.949, 6.131], [4.967, 2.815, 7.944], [3.909, 8.293, 4.822], [5.553, 10.607, 3.88], [9.898, 8.724, 2.214], [5.228, 0.124, 9.119], [2.655, 6.494, 8.958], [2.765, 3.449, 10.251], [4.413, 2.617, 5.008], [10.887, 2.052, 9.054], [3.516, 9.182, 10.221], [0.159, 6.545, 3.71], [5.926, 2.542, 10.889], [3.744, 3.18, 1.983], [2.127, 3.705, 7.322], [9.257, 10.703, 7.61], [7.36, 1.951, 3.639], [0.959, 1.001, 6.237], [3.588, 0.77, 0.665]], "Si": [[1.736, 2.638, 8.884], [9.724, 10.367, 1.32], [4.984, 1.833, 1.304], [0.943, 3.243, 5.938], [10.513, 1.124, 7.231], [10.256, 5.088, 8.182], [3.945, 3.661, 6.655], [1.025, 8.384, 6.279], [9.1, 9.799, 9.295], [7.225, 10.027, 10.9], [5.312, 8.688, 3.517], [5.974, 5.54, 0.31], [5.302, 9.315, 9.442], [10.758, 0.957, 2.585], [3.327, 6.455, 5.135], [9.003, 9.269, 6.334], [3.131, 5.366, 10.467], [4.464, 6.424, 8.23], [3.925, 9.137, 6.633], [3.288, 3.491, 3.769], [4.697, 3.441, 9.693], [6.323, 2.442, 5.171], [9.546, 7.355, 0.951], [2.159, 0.034, 7.35], [0.476, 0.696, 10.273], [10.963, 6.306, 5.549], [2.296, 0.051, 1.857], [4.094, 0.643, 4.732], [6.729, 8.173, 6.62], [10.148, 5.511, 2.56], [6.493, 7.597, 1.335], [0.398, 8.362, 3.106], [7.62, 3.583, 2.684], [6.69, 10.345, 5.32], [1.338, 5.104, 3.369], [9.838, 7.467, 8.355], [1.597, 5.547, 7.745], [9.27, 3.11, 9.416], [6.659, 1.101, 9.934], [2.557, 2.416, 0.755], [4.018, 5.084, 1.768], [7.206, 5.872, 3.728], [7.438, 3.688, 0.309], [5.083, 0.932, 7.491], [11.07, 8.363, 10.276], [8.959, 3.814, 5.511], [8.959, 1.065, 4.289], [8.302, 9.123, 3.089], [3.569, 0.047, 10.066], [6.76, 3.471, 7.912], [6.521, 0.563, 2.599], [2.189, 8.321, 9.189], [0.956, 0.159, 4.511], [3.411, 8.683, 0.932], [6.327, 5.685, 5.85], [2.635, 9.35, 3.859], [8.098, 1.087, 7.166]]}}, "structure_relaxed_by_dft": {"cubic_cell_side_angstrom": 11.074, "positions_angstrom": {"C": [[0.988, 1.314, 1.121], [2.662, 0.196, 3.699], [7.769, 10.414, 1.675], [5.021, 5.311, 9.733], [3.216, 5.417, 3.468], [10.46, 10.211, 10.577], [5.215, 8.225, 7.855], [7.803, 2.166, 8.686], [4.922, 8.341, 1.753], [7.075, 7.707, 3.201], [2.159, 9.183, 7.521], [0.962, 9.297, 4.675], [2.112, 0.735, 9.116], [10.314, 7.939, 6.597], [4.482, 5.535, 6.415], [8.502, 10.227, 4.668], [1.482, 3.499, 4.259], [1.657, 6.582, 6.142], [8.816, 4.667, 3.672], [10.41, 4.663, 6.289], [3.833, 11.035, 6.468], [2.034, 9.12, 2.066], [6.51, 0.9, 6.337], [9.284, 1.962, 5.951], [7.159, 3.994, 6.142], [4.92, 2.798, 7.94], [3.903, 8.288, 4.824], [5.548, 10.618, 3.882], [9.913, 8.738, 2.225], [5.227, 0.12, 9.114], [2.682, 6.484, 8.968], [2.78, 3.451, 10.242], [4.402, 2.614, 5.004], [10.882, 2.055, 9.059], [3.541, 9.187, 10.237], [0.13, 6.553, 3.713], [5.92, 2.545, 10.896], [3.774, 3.173, 1.977], [2.112, 3.708, 7.321], [9.237, 10.735, 7.622], [7.344, 1.968, 3.646], [0.96, 0.967, 6.256], [3.584, 0.761, 0.672]], "Si": [[1.739, 2.643, 8.885], [9.744, 10.373, 1.323], [4.989, 1.821, 1.307], [0.924, 3.275, 5.927], [10.525, 1.132, 7.24], [10.265, 5.136, 8.181], [3.903, 3.66, 6.63], [1.033, 8.389, 6.311], [9.062, 9.789, 9.296], [7.244, 10.072, 10.894], [5.317, 8.686, 3.526], [6.001, 5.518, 0.307], [5.307, 9.313, 9.445], [10.748, 0.975, 2.608], [3.294, 6.452, 5.127], [9.022, 9.297, 6.329], [3.174, 5.366, 10.46], [4.475, 6.415, 8.217], [3.918, 9.119, 6.645], [3.272, 3.481, 3.755], [4.685, 3.425, 9.698], [6.285, 2.436, 5.129], [9.508, 7.372, 0.966], [2.155, 0.009, 7.361], [0.478, 0.68, 10.263], [10.96, 6.342, 5.556], [2.288, 0.048, 1.865], [4.085, 0.634, 4.72], [6.764, 8.222, 6.628], [10.163, 5.502, 2.526], [6.533, 7.559, 1.345], [0.393, 8.359, 3.138], [7.622, 3.598, 2.698], [6.692, 10.363, 5.314], [1.287, 5.074, 3.346], [9.83, 7.536, 8.419], [1.602, 5.553, 7.755], [9.305, 3.145, 9.413], [6.638, 1.098, 9.947], [2.563, 2.407, 0.747], [4.027, 5.073, 1.749], [7.199, 5.847, 3.7], [7.465, 3.652, 0.336], [5.051, 0.88, 7.484], [0.044, 8.342, 10.279], [8.97, 3.838, 5.505], [8.96, 1.085, 4.292], [8.312, 9.143, 3.089], [3.565, 0.037, 10.073], [6.685, 3.208, 7.706], [6.52, 0.562, 2.602], [2.213, 8.309, 9.22], [0.952, 0.159, 4.525], [3.429, 8.701, 0.943], [6.289, 5.701, 5.811], [2.628, 9.362, 3.869], [8.118, 1.096, 7.153]]}}, "run_times": ["melt and quenches on learned NEPs in LAMMPS, and an anneal on PET-MAD-S 1.6, 6 runs (100 atoms): 5,295 to 6,108 s each on 4 vCPUs (AMD EPYC).", "r²SCAN+rVV10 relaxation in VASP, 6 runs (100 atoms): 341 to 854 s each on 16 vCPUs (AMD EPYC, Intel Xeon).", "r²SCAN response to a field in VASP, 4 runs (100 atoms): 1,014 to 1,729 s each on 16 vCPUs (AMD EPYC, Intel Xeon).", "r²SCAN+rVV10 force constants in VASP, 4 runs (100 atoms): 420 to 529 s each on 16 vCPUs (AMD EPYC, Intel Xeon).", "r²SCAN+rVV10 elastic constants in VASP, 6 runs (100 atoms): 495 to 955 s each on 16 vCPUs (AMD EPYC, Intel Xeon).", "HSE06 levels in VASP, 4 runs (100 atoms): 73 to 148 s each on 16 vCPUs (AMD EPYC, Intel Xeon).", "r²SCAN optical spectrum in VASP, 4 runs (100 atoms): 241 to 380 s each on 16 vCPUs (AMD EPYC, Intel Xeon)."]}